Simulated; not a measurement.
{"what": "the O 1s and Ti 2p XPS lines at a defect", "defect": "O in place of N", "place": "in the electrode's outer plane at interface 1", "stack": "monoclinic HfO₂(010) between TiN(001) electrodes with 3.7 more O per nm²", "series": ["XPS lines: The electrode's outermost N site at interface 1, in a stack of monoclinic HfO₂(010) between TiN(001) electrodes with 3.7 more O per nm², by what takes it", "XPS lines: O in place of N, in a stack of monoclinic HfO₂(010) between TiN(001) electrodes with 3.7 more O per nm², by its depth"], "model": "The clean cell has 296 atoms and an area of 107 Å², with sides of 10.6 and 10.7 Å. It repeats the electrode and the oxide with no vacuum, so it's a shorted capacitor with two interfaces, whose outer planes of metal are 21.8 Å apart. The electrode is 5 atomic planes of rock-salt TiN(001). It's strained by +2.5% and −3.0% in the plane, to fit the oxide, which has r²SCAN's lattice. The oxide has 4 O atoms beyond its formula for each interface. From interface 1 to 2, its planes of 8 cations have 12, 16, 16, 16, 16, 16, 16 and 12 O atoms before, between and after them. The learned potential PET-MAD annealed its faces from 2200 K, with springs that kept the electrode whole and the layers from mixing. r²SCAN took the lowest of 3 such stacks, tried 14 local disturbances on it (none of the last round lowered it by over 0.06 eV), and relaxed its atoms and period. It is one model, and a real interface has many structures. ", "method": "XPS binding energies by ΔSCF in VASP 6.6.1, with plane waves to 420 eV and PAW potentials, in the meta-GGA r²SCAN, the meta-GGA LAK and the GGA PBEsol, each self-consistent. A binding energy is the total energy with one core electron taken from one atom, less the ground state's, with the atoms held. The valence electrons relax about the hole. The hole is spherical and has no spin, and the other core electrons are frozen, so there are no multiplets, spin–orbit splittings, satellites or widths. The structures were relaxed beforehand in our DFT code's r²SCAN. The runs have the one k-point (¼, ¼, 0), 0.2 eV of Gaussian smearing and no spin. The electron goes to the Fermi level, so the cell stays neutral. The hole's periodic images are removed by this study's own model of a Gaussian charge between grounded plates, with the oxide's calculated optical permittivity. The metal's electrons screen the hole, partly on its own atom, whose gain is counted in the bands within about 1 eV of the Fermi level. Holes are made only in the metal and within about 5.5 Å of it, since in so small a cell a further one and its images can pull the oxide's conduction band down to the Fermi level. The defect has the lowest form that a search found near its site, from starts that were built by rule or proposed by learned potentials. It's named as it was built, and its bonds show what it became. Only a few of the added and near atoms have a hole. Most near ones were picked for a bond to an added atom or for the largest change of their potential in our DFT code, so they aren't typical. The Fermi level sets its charge. Its own images are removed by that model too, with the static permittivity and a charge that is fitted to the far atoms' levels. The PAW files are Hf_sv_GW, N, O and Ti_sv. Where mixing didn't settle, a run went on by direct minimisation, and any error from FEXCP is that first try's.", "known_errors": "Against measurements, this study's HSE06 values (r²SCAN's at metals) were off on average by 0.32 eV (28.4%) in 55 shifts of atoms at interfaces or defects (with the right sign in 50 of the 51 of 0.3 eV or more), 0.33 eV (12.1%) in 16 shifts between layers (with the right sign in 16 of the 16 of 0.3 eV or more) and 0.42 eV (42% of a typical shift of 1 eV) in 38 lines counted from another element's or from a metal's Fermi level. Our marks are 25% with nine right signs in ten for each of the first two groups, and 0.5 eV for the third. By those, the first misses. Without GeO₂'s values, whose miss led us to change Ge's PAW file, the first group was 0.29 eV (26.6%) off, and the first misses. 49 more measured values have no calculated one. A measured peak's assignment to a bonding is itself often inferred, and some were measured on another shell, as Ga's and Ge's 3d. Of the shifts in the first two groups, O's 12 were 0.50 eV (32.1%) off. As a test of the frozen core, HSE06's shifts between gas molecules were set against all-electron ΔSCF in PySCF: O 1s was, on average over 15 shifts, 0.02 eV (1%) off; Ti 2p was, in one shift, 0.29 eV (7%) too large. The oxide's binding energies include this model's interface dipole, and are probably too high: against 18 measurements, such stacks' barriers for electrons in our DFT code's HSE06 were 0.8 eV off on average (25%) with oxidised interfaces and 1.3 eV (42%) with stoichiometric ones, mostly too low. In r²SCAN, in two stacks on Ru, a 4 × 4 mesh of k-points lowered the metal's line by 0.12 to 0.13 eV, which can be most of a metal atom's shift, and six of the oxide's by up to 0.06 eV (6% of a shift of 1 eV). In four stacks, twice the area moved eight of the oxide's lines by −0.07 to +0.12 eV. It raised most those whose hole draws part of an electron into the oxide, as happens where the barrier is low. ", "conventions": "A shift is positive where the binding energy is higher, and counts from a layer's mean line in the clean stack: O 1s from that of the monoclinic HfO₂(010) and Ti 2p from that of the electrode. A mean line is that of the layer's regular inner atoms, with their mean initial state and the mean screening of up to three of them. In the oxide they are those 3 to 5.5 Å from the metal, which screens them more than it would a thick film, and so unevenly that this zero is uncertain by a few tenths of an eV. A shift's initial-state part is that of the core's Kohn–Sham level in the ground state, and its final-state part is the rest, which comes from how the hole is screened. Each binding energy is calculated as a difference from the same line in a gas, and put on an absolute scale by the measured O 1s at 539.9 eV in H₂O (as given in Huang, J. Chem. Theory Comput., 20, 7990, 2024) and Ti 2p₃/₂ at 465.4 eV in TiCl₄ (as given in Kahk, Faraday Discuss., 236, 364, 2022). A shift uses no measured value. Bader charges are our DFT code's, in r²SCAN, without the hole. Atoms keep their numbers in the clean stack. A depth counts from the plane that divides two layers, which an interface's own atoms can lie on either side of. Added atoms follow the last. A change is an atom's binding energy with the defect, less its own in the clean stack. Places in Å count from the defect's centre, with z across the layers.", "mean_lines_of_the_clean_stack": [{"line": "Ti 2p", "layer": "electrode", "inner_atoms": 12, "of_which_a_hole_counts_in_the_mean": 1, "shift_eV": "the zero", "Ti 2p₃/₂ binding energy from the Fermi level, eV": {"r²SCAN": 454.97, "LAK": 454.84, "PBEsol": 455.43}, "standard_deviation_of_their_initial_state_shifts_in_PBEsol_eV": 0.02}, {"line": "O 1s", "layer": "monoclinic HfO₂(010)", "inner_atoms": 32, "of_which_a_hole_counts_in_the_mean": 3, "shift_eV": "the zero", "O 1s binding energy from the Fermi level, eV": {"r²SCAN": 530.87, "LAK": 530.89, "PBEsol": 530.91}, "standard_deviation_of_their_initial_state_shifts_in_PBEsol_eV": 0.19, "part of the line that is screening by the other layers, in the continuum model, eV": -0.27}], "the_same_atoms_in_the_clean_stack": [{"atom": "Ti119", "place": "in the electrode's outer plane at interface 1", "bonds_angstrom": {"O292": 1.94, "N116": 2.034, "N107": 2.081, "N117": 2.171, "N108": 2.192, "N89": 2.244}, "bader_charge": 2.04, "Ti 2p shift, eV": {"r²SCAN": 0.91, "LAK": 0.96, "PBEsol": 0.76}, "parts_of_PBEsol's_shift_eV": {"initial_state": 0.82, "final_state": -0.06}, "Ti 2p₃/₂ binding energy from the Fermi level, eV": {"r²SCAN": 455.88, "LAK": 455.8, "PBEsol": 456.19}}, {"atom": "O292", "place": "2.1 Å into the monoclinic HfO₂(010) from the electrode's outer plane at interface 1", "bonds_angstrom": {"Ti119": 1.94, "Hf130": 2.119, "Hf134": 2.237}, "bond_angles_degrees": [99, 119, 122], "bader_charge": -1.3, "O 1s shift, eV": {"r²SCAN": -0.56, "LAK": -0.54, "PBEsol": -0.54}, "parts_of_PBEsol's_shift_eV": {"initial_state": 0.06, "final_state": -0.6}, "O 1s binding energy from the Fermi level, eV": {"r²SCAN": 530.32, "LAK": 530.35, "PBEsol": 530.37}, "its_gain_of_electrons_with_the_hole_in_r²SCAN": 0.0}], "with_the_defect": [{"place": "in the electrode's outer plane at interface 1", "new_bonds_angstrom": {"Ti92–O297": 2.1, "Ti111–O297": 2.2, "Ti112–O297": 2.24, "Ti118–O297": 2.2, "Ti119–O297": 2.21}, "atoms_with_a_hole": [{"atom": "O297", "which": "added", "place": "in the electrode's outer plane at interface 1", "bonds_angstrom": {"Ti92": 2.096, "Ti118": 2.197, "Ti111": 2.201, "Ti119": 2.211, "Ti112": 2.242}, "bader_charge": -1.38, "O 1s shift, eV": {"r²SCAN": -0.24, "LAK": -0.23, "PBEsol": -0.21}, "parts_of_PBEsol's_shift_eV": {"initial_state": 0.78, "final_state": -0.99}, "O 1s binding energy from the Fermi level, eV": {"r²SCAN": 530.63, "LAK": 530.66, "PBEsol": 530.7}}, {"atom": "Ti119", "which": "bonded to the added O", "place": "in the electrode's outer plane at interface 1", "bonds_angstrom": {"O292": 1.926, "N117": 2.021, "N116": 2.033, "N108": 2.181, "O297": 2.211, "N89": 2.248}, "bader_charge": 2.06, "Ti 2p shift, eV": {"r²SCAN": 0.93, "LAK": 0.98, "PBEsol": 0.78}, "parts_of_PBEsol's_shift_eV": {"initial_state": 0.91, "final_state": -0.13}, "Ti 2p₃/₂ binding energy from the Fermi level, eV": {"r²SCAN": 455.9, "LAK": 455.81, "PBEsol": 456.21}, "change_eV": {"r²SCAN": 0.02, "LAK": 0.01, "PBEsol": 0.02}, "parts_of_PBEsol's_change_eV": {"initial_state": 0.09, "final_state": -0.07}}, {"atom": "O292", "which": "3.1 Å from the defect's centre", "place": "2.1 Å into the monoclinic HfO₂(010) from the electrode's outer plane at interface 1", "bonds_angstrom": {"Ti119": 1.926, "Hf130": 2.132, "Hf134": 2.245}, "bond_angles_degrees": [98, 118, 120], "bader_charge": -1.3, "O 1s shift, eV": {"r²SCAN": -0.51, "LAK": -0.49, "PBEsol": -0.49}, "parts_of_PBEsol's_shift_eV": {"initial_state": 0.13, "final_state": -0.62}, "O 1s binding energy from the Fermi level, eV": {"r²SCAN": 530.37, "LAK": 530.4, "PBEsol": 530.42}, "its_gain_of_electrons_with_the_hole_in_r²SCAN": 0.0, "change_eV": {"r²SCAN": 0.05, "LAK": 0.05, "PBEsol": 0.05}, "parts_of_PBEsol's_change_eV": {"initial_state": 0.07, "final_state": -0.02}}], "near_atoms_angstrom": {"O297": [0.0, 0.0, 0.0], "Ti92": [-0.02, 0.01, -2.1], "Ti118": [2.17, -0.33, 0.16], "Ti111": [0.24, 2.18, 0.13], "Ti119": [-0.27, -2.18, 0.25], "Ti112": [-2.2, 0.41, 0.15], "N88": [2.03, -0.37, -2.0], "N89": [-0.33, -2.07, -1.99], "N106": [2.31, 1.75, 0.03], "O128": [-0.14, 2.09, 2.01], "N80": [-2.08, 0.43, -1.99], "N108": [-2.39, -1.69, 0.03], "O124": [-2.1, -0.03, 2.04], "N79": [0.28, 2.12, -2.01], "N116": [1.73, -2.46, 0.08], "N100": [-1.79, 2.53, -0.05], "O292": [-0.02, -2.28, 2.16]}, "PBEsol's initial-state changes of the near atoms' lines, with no hole, eV": {"Ti92 2p": 0.13, "Ti118 2p": 0.06, "Ti111 2p": 0.05, "Ti119 2p": 0.09, "Ti112 2p": 0.04, "N88 1s": 0.01, "N89 1s": 0.02, "N106 1s": -0.04, "O128 1s": 0.04, "N80 1s": 0.01, "N108 1s": -0.05, "O124 1s": 0.04, "N79 1s": 0.02, "N116 1s": 0.01, "N100 1s": 0.02, "O292 1s": 0.07}}], "agreement_of_the_functionals_on_the_changes": {"margin": 0.1, "all methods": {"on_each_atom's_sign": {"agree": 0, "disagree": 0, "too_close_to_tell": 2}, "on_each_pair's_order": {"agree": 0, "disagree": 0, "too_close_to_tell": 1}}, "LAK against r²SCAN": {"on_each_atom's_sign": {"agree": 0, "disagree": 0, "too_close_to_tell": 2}, "on_each_pair's_order": {"agree": 0, "disagree": 0, "too_close_to_tell": 1}, "mean_difference": -0.005, "mean_absolute_difference_as_percent_of_the_mean_size": null, "mean_absolute_difference_in_changes_between_atoms_as_percent_of_their_mean_size": null}, "PBEsol against r²SCAN": {"on_each_atom's_sign": {"agree": 0, "disagree": 0, "too_close_to_tell": 2}, "on_each_pair's_order": {"agree": 0, "disagree": 0, "too_close_to_tell": 1}, "mean_difference": 0.0, "mean_absolute_difference_as_percent_of_the_mean_size": null, "mean_absolute_difference_in_changes_between_atoms_as_percent_of_their_mean_size": null}}, "median minutes for one hole on 32 CPUs, with each functional starting from the last one's orbitals": {"PBEsol": 13.2, "r²SCAN": 9.9, "LAK": 15.9}, "run_times": ["single points of the ground state in VASP, in PBEsol, then r²SCAN, then LAK, 2 runs (296 atoms): 1,251 to 3,055 s each on 32 vCPUs (AMD EPYC).", "single points with a core hole in VASP, in PBEsol, then r²SCAN, then LAK, 9 runs (296 atoms): 1,649 to 3,395 s each on 32 vCPUs (AMD EPYC, Intel Xeon)."]}